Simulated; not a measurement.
{"property": "XPS core-level shifts at a defect", "host": "bixbyite In₂O₃", "formula": "In2O3", "space_group": "Ia-3", "defect": "F on a site of O", "symbol": "F_O(+1)", "charge": 1, "series": ["Core-level shifts of the host's atoms around a guest on a site of O in bixbyite In₂O₃"], "method": "Every value is calculated by DFT, and not measured, in the plane-wave PAW program VASP 6.6.1. The cell has 160 sites, on a lattice from r²SCAN in our DFT code, with one mean-value k-point, a cutoff of 410 eV and the PAW files F, In_d and O. The start is the lowest state of this charge in an earlier search of many sites, shapes and spins, in r²SCAN and HSE06. Its relaxation is in the meta-GGA r²SCAN, as a closed shell. That state's bonds, charges and core levels are used to choose at most three atoms, within 5.5 Å of the defect. On that structure, r²SCAN, the screened hybrid HSE06 and the GGA PBEsol give each one's binding energy as the difference of two total energies (ΔSCF), without and with a whole core hole. Its electron leaves the cell, the valence electrons relax, and the atoms and the other core electrons are held. The hole has no spin, and there is no spin–orbit coupling. Such an energy holds a constant of the PAW file, so only its shift is given, from a reference in the same supercell. Our own code aligns each cell with the perfect one by its far atoms' core levels, and takes out the potential of a charged defect's images, as Kumagai and Oba's point charges (Phys. Rev. B 89, 195205) in the crystal's calculated static permittivity. Bader charges are from critic2, with the smooth valence density summed in the whole density's basins, so they can differ from all-electron ones. The warm-ups start from neutral atoms' density, which in a charged cell draws a harmless warning from VASP's mixer (BRMIX).", "definitions": "A positive shift is to a higher binding energy. It's that between two peaks of one sample, with one Fermi level, in the limit of few defects. A defect that moves the Fermi level also moves all the peaks together, which isn't counted. A charged defect's own potential is counted, with no screening by free carriers or by a nearby defect of the other sign. The initial-state part is from the Kohn–Sham core level in the ground state, and the screening part is the rest, which is negative where the electrons screen the hole better than at the reference. The final state is the one that an SCF with a closed shell reached, and there are no satellites, widths or intensities. Few atoms lie beside a dilute defect, so a shift doesn't show that its peak could be seen. A small v is a vacancy.", "lab_check": "This method missed its lab check, whose mark was a mean miss of 25%. On 36 shifts of a host's atom with one or two known bonds changed, r²SCAN's mean miss was 0.63 eV, or 56% of the measured shifts' mean size (59% in HSE06 and 52% in PBEsol). Of the 34 that were measured at 0.3 eV or more, it gave 33 the right sign and 1 almost no shift, but it gave the smaller shift of Si–H in silicon the wrong sign. All are lines of O, C, Si, Ge or As, so no metal's line was checked, and none was measured at a lone defect in a bulk crystal. They are of the same bond at a surface, at an interface or in a film, where its strain, screening and charge differ. Our shift was too large in 13 of the 14 where our defect was charged (mostly O–H), and too small in 15 of the 22 where it was neutral. On 6 shifts between two forms of a guest, mostly in heavily doped or implanted samples, r²SCAN's mean miss was 2.55 eV (89%), with every sign right. Most of that miss is from two shifts in SiO₂ between forms of opposite charge, which it made about 2.5 times too large.", "known_error": "In our tests in r²SCAN, a cell about twice as large moved 35 shifts at 16 charged defects by a mean 0.02 eV (1.5% of their mean size) and at most 0.08, and 12 shifts at 6 neutral ones by a mean 0.04 eV (6%) and at most 0.15, at a deep defect in silicon. A cutoff of 600 eV with harder PAW files for the light elements moved 20 shifts by a mean 0.01 eV (0.7%). Like atoms' core levels in the perfect cells differ by up to 0.04 eV, and mostly by under 0.01, so a shift of under 0.1 eV means little. Searching 61 defects again, with three times the random moves, found a lower state at 7 of their 183 stable charges (4%).", "notes": ["F's own line isn't given, as this defect is the reference for F's other forms in this crystal."], "lines": [{"line": "In 3d", "atom": "In3", "which": "the In whose bonds the defect changes most, or one of several such, which is on or near a site of its own, 2.3 Å from the nearest part of the defect", "neighbours_in_r²SCAN": "5 O at 2.12 to 2.17 Å and 1 F at 2.29 Å", "Bader_charge_in_r²SCAN_e": 1.95, "against": "the line of In on the same kind of site in the perfect crystal", "shift_eV": {"r²SCAN": 0.64, "HSE06": 0.66, "PBEsol": 0.61}, "shift_from_the_mean_line_of_all_its_sites_eV": {"r²SCAN": 0.6, "HSE06": 0.62, "PBEsol": 0.57}, "agreement_between_methods": "The three methods agree on the sign. They span 0.05 eV, or 8% of their mean size.", "parts_in_r²SCAN_eV": {"initial_state": 0.61, "screening": 0.03}, "alignment_and_images_included_in_r²SCAN_eV": 0.28, "reference_sites_in_r²SCAN": [{"is_this_atom's": true, "share": 0.25, "neighbours": "6 O at 2.18 Å", "Bader_charge_e": 1.94, "shift_from_the_mean_eV": -0.04}, {"share": 0.75, "neighbours": "6 O at 2.13 to 2.23 Å", "Bader_charge_e": 1.93, "shift_from_the_mean_eV": 0.01}]}, {"line": "O 1s", "atom": "O7", "which": "of the O at and around the defect, the one with the largest initial-state shift, which is on or near a site of its own, 2.8 Å from the nearest part of the defect", "neighbours_in_r²SCAN": "4 In at 2.17 to 2.24 Å and 1 F at 2.76 Å", "Bader_charge_in_r²SCAN_e": -1.27, "against": "the line of O in the perfect crystal", "shift_eV": {"r²SCAN": 0.59, "HSE06": 0.61, "PBEsol": 0.57}, "agreement_between_methods": "The three methods agree on the sign. They span 0.04 eV, or 7% of their mean size.", "parts_in_r²SCAN_eV": {"initial_state": 0.61, "screening": -0.02}, "alignment_and_images_included_in_r²SCAN_eV": 0.28, "reference_sites_in_r²SCAN": [{"neighbours": "4 In at 2.13 to 2.23 Å", "Bader_charge_e": -1.29}]}], "structure_in_r²SCAN": {"shape": "One F lies on a 4-fold site of O, with 4 In at 2.23 to 2.42 Å and 5 O at 2.75 to 2.84 Å.", "largest_force_eV_per_Å": 0.02, "triplet_above_the_closed_shell_at_this_structure_and_k_point_eV": 2.3, "nearest_and_most_shifted_atoms": {"columns": "atom, x, y and z (Å from the defect's middle), Bader charge (e), and initial-state shift (eV; In 3d and O 1s) from its own site in the perfect crystal, or for one of the defect's own atoms from its reference", "rows": ["F1 0.000 0.000 0.000 -0.81 –", "In2 1.106 1.683 -0.949 +1.94 +0.60", "In3 -1.584 -1.386 -0.909 +1.95 +0.61", "In4 0.747 -1.399 1.748 +1.94 +0.60", "In5 -1.555 1.276 1.354 +1.93 +0.60", "O6 -0.528 -2.661 0.474 -1.28 +0.55", "O7 -0.146 2.704 0.527 -1.27 +0.61", "O8 -0.500 0.096 2.749 -1.28 +0.59", "O9 2.128 0.070 -1.836 -1.28 +0.42", "O10 -2.770 -0.320 0.531 -1.28 +0.57", "O11 2.232 -2.260 0.532 -1.28 +0.41", "O12 -0.177 -2.255 -2.295 -1.28 +0.38", "O13 -0.517 2.349 -2.227 -1.28 +0.41", "O14 -2.443 0.112 -2.218 -1.28 +0.37", "O15 2.628 2.369 0.440 -1.28 +0.36", "O16 2.251 -0.330 2.766 -1.28 +0.37"]}, "primitive_cell_Å": ["5.0785 5.0785 5.0785", "5.0785 -5.0785 -5.0785", "-5.0785 5.0785 -5.0785"], "supercell_matrix": [[-1, 1, 0], [-1, -1, -2], [-1, -2, -1]], "nearest_image_Å": 14.4}, "run_times": ["r²SCAN relaxation in VASP, with core levels and a triplet's single point (160 atoms): 1,466 s on 16 vCPUs (AMD EPYC).", "r²SCAN relaxation of the perfect cell in VASP, with core levels and Bader charges (160 atoms): 545 s on 16 vCPUs (AMD EPYC).", "r²SCAN single point in VASP, and its Bader charges in critic2, 2 runs (160 atoms): 414 to 965 s each on 16 vCPUs (AMD EPYC).", "r²SCAN single points without a core hole and with each, in VASP, from a semilocal warm-up, 3 runs (160 atoms): 1,473 to 3,056 s each on 16 vCPUs (AMD EPYC).", "HSE06 single point without a core hole, in VASP, from a semilocal warm-up, 2 runs (160 atoms): 1,614 to 1,725 s each on 16 vCPUs (AMD EPYC, Intel Xeon).", "HSE06 single point with a core hole, in VASP, from a semilocal warm-up, 5 runs (160 atoms): 1,408 to 3,565 s each on 16 vCPUs (AMD EPYC, Intel Xeon).", "PBEsol single points without a core hole and with each, in VASP, from a semilocal warm-up, 3 runs (160 atoms): 446 to 1,126 s each on 16 vCPUs (AMD EPYC).", "PBEsol single point without a core hole, in VASP, from a semilocal warm-up (160 atoms): 215 s on 16 vCPUs (AMD EPYC)."]}